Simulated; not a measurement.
{"formula": "W3O8", "space_group": "Pbam", "property": "a calculation that gave no result", "of": {"calculation": "a swap", "settings": {"elements": "electronegative"}}, "method": {"name": "a swap, for the crystal as relaxed in r²SCAN+U (U = 3 eV on W)", "program": "dft"}, "notes": ["Those differ slightly, which adds to the error of any difference between the runs, and can by itself fail a check.", "The remaining notes are on the crystal's structure and ground state.", "A real form can lie above another if it is made at high pressure or temperature. DFT can also misrank two forms, as r²SCAN puts rutile above anatase, and hcp Co above bcc.", "The magnetic orders were compared without spin–orbit coupling, which is strong on W, and can change which is lowest.", "r²SCAN+U can choose the wrong magnetic order, or give one to a crystal that really has none.", "A U can give moments to a compound with one d electron that really has none, as it does the metal SrVO₃, and VO₂, whose ions really pair."], "caution": "The crystal's structure or ground state is in some doubt; see the notes after the results.", "structure": {"cell": {"a": 10.375, "b": 14.235, "c": 3.787}, "sites": [["W", "4g", 0.0299, 0.112, 0], ["W", "4g", 0.1264, 0.6688, 0], ["W", "4g", 0.212, 0.4149, 0], ["O", "4g", 0.0659, 0.3453, 0], ["O", "4g", 0.1134, 0.9883, 0], ["O", "4g", 0.1377, 0.5292, 0], ["O", "4g", 0.1322, 0.8151, 0], ["O", "4g", 0.183, 0.1716, 0], ["O", "4h", 0.0236, 0.1134, 0.5], ["O", "4h", 0.1248, 0.6707, 0.5], ["O", "4h", 0.227, 0.4089, 0.5]], "relaxed_in": "r²SCAN+U (U = 3 eV on W)", "starting_structure": "a calculated one from the Materials Project"}, "ground_state": {"method": "r²SCAN+U", "program": "dft", "energy_above_hull_meV_per_atom": 25, "magnetic_order": "antiferromagnetic"}, "notes_on_the_results": {"notes": ["It was stopped before it finished.", "The remaining notes are on the crystal's structure and ground state.", "Another structure of this formula, one from the Materials Project in space group Cmmm, lies 11 meV per atom below the crystal.", "The crystal comes out as a metal with its U, which suits insulators: a U favours moments, and an order of charges or orbitals that would open a gap can be missed.", "A U works against bonds between atoms of Mo or W, and favours moments in their place: in our tests with r²SCAN, it removed the pairs of MoO₂'s measured structure, and took the real La₂Mo₂O₇ from 9 to 67 meV per atom above the hull. Here such atoms have moments and lie near enough to bond, so those moments, the structure and any gap may be false, and the crystal may seem more stable than it is."]}, "run_times": {"this_calculation": ["Choice of a supercell, 2 runs: 1 to 2 s each on 16 vCPUs (Intel Xeon).", "The learned potential PET-OMat, relaxations of a supercell with an antisite pair, 2 runs (132 atoms): 9.6 min (30 defect positions) and 11 min (32 defect positions) on 16 vCPUs (AMD EPYC).", "r²SCAN+U relaxation in a fixed cell, 31 runs (132 atoms, 12 k-points, spin-polarised): from 7.7 min (9 steps) to 2.3 h (58 steps) on 16 vCPUs (AMD EPYC), summing to 26 h.", "r²SCAN+U relaxation in a fixed cell, unconverged, 5 runs (132 atoms, 12 k-points, spin-polarised): from 79 min (60 steps) to 1.8 h (62 steps) on 16 vCPUs (AMD EPYC), summing to 7.5 h.", "r²SCAN+U single point, 31 runs (spin-polarised): from 61 s (44 atoms, 36 k-points) to 20 min (132 atoms, 12 k-points) on 16 vCPUs, summing to 2.9 h.", "r²SCAN+U single point, 2 runs (132 atoms, 96 k-points, spin-polarised): 10 to 14 min each on 32 vCPUs (AMD EPYC).", "r²SCAN+U relaxation in a fixed cell, with its SCF unconverged, 16 runs (132 atoms, 12 k-points, spin-polarised): from 64 min to 4.6 h (6 steps) on 16 vCPUs (AMD EPYC), summing to 38 h.", "r²SCAN+U relaxation in a fixed cell, with its SCF unconverged (132 atoms, 12 k-points, spin-polarised, 8 steps): 2.5 h on 32 vCPUs (AMD EPYC).", "r²SCAN+U relaxation in a fixed cell, unfinished (132 atoms, 12 k-points, spin-polarised): 5.0 h on 16 vCPUs (AMD EPYC).", "r²SCAN+U relaxation in a fixed cell, out of memory, 9 runs (132 atoms, 12 k-points, spin-polarised): 13 to 22 s each on 32 vCPUs (AMD EPYC), summing to 2.6 min.", "r²SCAN+U single point, 23 runs (132 atoms, 12 k-points, spin-polarised): 14 to 47 min each on 16 vCPUs (AMD EPYC), summing to 9.1 h.", "r²SCAN+U relaxation in a fixed cell (132 atoms, 12 k-points, spin-polarised, 4 steps): 53 min on 16 vCPUs (AMD EPYC).", "r²SCAN+U relaxation in a fixed cell, 28 runs (132 atoms, 12 k-points, spin-polarised): from 6.0 min (9 steps) to 99 min (61 steps) on 16 vCPUs, summing to 21 h.", "r²SCAN+U relaxation in a fixed cell, unconverged (132 atoms, 12 k-points, spin-polarised, 61 steps): 45 min on 16 vCPUs (AMD EPYC).", "r²SCAN+U single point, 24 runs (132 atoms, 12 k-points, spin-polarised): 2.4 to 8.2 min each on 16 vCPUs, summing to 95 min.", "Together these used 1899 vCPU-hours."]}}